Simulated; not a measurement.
{"formula": "BeO", "space_group": "P6_3mc", "property": "a dopant's or impurity's charge states, levels and formation energy", "of": {"defect": "interstitial Si"}, "series": ["Guests between the atoms in BeO (P6_3mc)", "Si between the atoms in different crystals"], "results": {"r²SCAN": {"method": {"name": "r²SCAN supercell at one k-point, searched from several starting structures in PBEsol, with more supplied afterwards, corrected for its size, and set against HSE06's band edges, with the energies of the states that are stable or nearly so from a larger supercell of 224 atoms", "program": "VASP 6.6.1 for the supercells and the alignment of the band edges, and our DFT code for the host's permittivities, gap in HSE06 and competing phases, with our own scripts for the search, the relaxations and the size correction", "known_error": "As it's run here, against 10 measured levels of interstitials (all in Si or Ge), this method was 0.08 eV off on average, or 7% of the gap (18% at worst), where guessing mid-gap is 27% off. Any that it didn't find in the gap (2) count as at its edge. That passed our mark. The tests of the method as it's run here weren't blind: the calculation, and our rules for which values count, were refined after results on those cases had been seen, though nothing was fitted to them. Formation energies were checked only for 8 interstitial 3d metals in Si, and were 0.43 eV (16%) from measured ones on average, and mostly too low.", "formation_energies": "They are VASP's, all lowered by 0.09 eV, which is our DFT code's difference from it on single points at a charge of +2, each with its own elements. That is because VASP's PAW files here are lighter. At a charge of −4 the shifted energy still lies about 0.11 eV above our DFT code's."}, "values": {"host_band_gap_in_HSE06_eV": 9.56, "stable_charges": [4, 2, 0, -1, -2, -4], "transition_levels": [{"charges": "+4/+2", "above_valence_band_eV": 4.6, "below_conduction_band_eV": 4.97}, {"charges": "+2/0", "above_valence_band_eV": 6.26, "below_conduction_band_eV": 3.3}, {"charges": "0/-1", "above_valence_band_eV": 6.62, "below_conduction_band_eV": 2.94}, {"charges": "-1/-2", "above_valence_band_eV": 7.33, "below_conduction_band_eV": 2.23}, {"charges": "-2/-4", "above_valence_band_eV": 7.39, "below_conduction_band_eV": 2.17}], "formation_energy_with_fermi_level_at_valence_band_top_eV": {"+4": -8.49, "+3": -3.48, "+2": 0.7, "+1": 7.11, "0": 13.23, "-1": 19.85, "-2": 27.18, "-3": 34.79, "-4": 41.97}, "formation_energy_with_fermi_level_in_mid_gap_eV": 10.26, "growth_for_these_energies": {"favours_the_defect": "most", "chemical_potentials_from_elements_at_0_K_eV": {"Si": 0.0}, "in_equilibrium_with": ["elemental Si"]}, "unpaired_electrons": {"+4": 0, "+2": 0, "0": 0, "-1": 1, "-2": 0, "-4": 0}, "capture_of_a_carrier": {"charge_before": 3, "captures": "hole", "zero_phonon_line_eV": 5.01, "relaxation_energy_eV": 4.0, "mean_phonon_energy_meV": null, "huang_rhys_factor": null, "classical_barrier_to_nonradiative_capture_eV": null, "emission_peak_if_radiative_eV": null, "emission_width_at_300_K_eV": null}}, "bader_charges": {"method": "Bader's partition of r²SCAN's density in our DFT code, on VASP's structures and spins, in units of e. They are usually much smaller than formal charges.", "by_the_cell's_charge": {"+4": {"guest": 3.33, "nearest_neighbours": [{"element": "O", "count": 4, "mean_charge": -1.73, "in_the_perfect_crystal": -1.76}]}, "+2": {"guest": 1.77, "nearest_neighbours": [{"element": "Be", "count": 1, "mean_charge": 1.66, "in_the_perfect_crystal": 1.76}, {"element": "O", "count": 3, "mean_charge": -1.75, "in_the_perfect_crystal": -1.76}]}, "0": {"guest": 0.1, "nearest_neighbours": [{"element": "Be", "count": 2, "mean_charge": 1.7, "in_the_perfect_crystal": 1.76}, {"element": "O", "count": 1, "mean_charge": -1.79, "in_the_perfect_crystal": -1.76}]}, "−1": {"guest": -0.52, "nearest_neighbours": [{"element": "Be", "count": 2, "mean_charge": 1.69, "in_the_perfect_crystal": 1.76}, {"element": "O", "count": 1, "mean_charge": -1.85, "in_the_perfect_crystal": -1.76}]}, "−2": {"guest": -1.28, "nearest_neighbours": [{"element": "Be", "count": 3, "mean_charge": 1.69, "in_the_perfect_crystal": 1.76}, {"element": "O", "count": 1, "mean_charge": -1.83, "in_the_perfect_crystal": -1.76}]}, "−4": {"guest": -2.9, "nearest_neighbours": [{"element": "Be", "count": 5, "mean_charge": 1.69, "in_the_perfect_crystal": 1.76}]}}}, "second_code": {"method": "Our DFT code repeated the stable states in r²SCAN as single points on VASP's structures and spins, with its own PAW files and its own energies of the elements. It then searched each for a lower electronic state, with the spin free and the atoms held. The structures, the band edges, any change in a larger supercell and any hydrogen-like estimate are taken from the first calculation, so those aren't checked.", "levels_above_valence_band": {"(+4/+2)": {"VASP_eV": 4.6, "dft_eV": 4.6, "difference_as_percent_of_the_gap": 0.1}, "(+2/0)": {"VASP_eV": 6.26, "dft_eV": 6.26, "difference_as_percent_of_the_gap": -0.1}, "(0/−1)": {"VASP_eV": 6.62, "dft_eV": 6.62, "difference_as_percent_of_the_gap": -0.1}, "(−1/−2)": {"VASP_eV": 7.33, "dft_eV": 7.31, "difference_as_percent_of_the_gap": -0.2}, "(−2/−4)": {"VASP_eV": 7.39, "dft_eV": 7.36, "difference_as_percent_of_the_gap": -0.4}}, "formation_energy_from_the_elements_in_mid_gap": {"VASP_eV": 10.35, "dft_eV": 10.26, "difference_as_percent": -0.8}, "search_by_charge": {"+4": "It found no state more than 0.05 eV lower.", "+2": "It found no state more than 0.05 eV lower.", "0": "It found no state more than 0.05 eV lower.", "−1": "It found no state more than 0.05 eV lower.", "−2": "It found no state more than 0.05 eV lower.", "−4": "It found no state more than 0.05 eV lower."}}, "g0w0": {"method": "Our DFT code ran G₀W₀ from r²SCAN, without spin–orbit coupling, on the host's own cell, with a k-mesh of 5×5×3, and on the defect's closed shells, with the supercell's 104 sites and one k-point. A closed shell's quasiparticle gives the level with the atoms held, and our own code corrects that for the cell's size, taking its charge as a point. VASP's energy of the relaxation that follows is added where an electron leaves, and subtracted where one arrives. A level that takes several electrons at once is the mean of its steps. These levels weren't converged in the cell's size or checked against measurements, and a d or f level can depend strongly on the functional from which G₀W₀ starts.", "host's_gap_eV": 11.27, "levels": {"(+4/+2)": {"r²SCAN's_level_as_percent_of_HSE06's_gap": 48, "G₀W₀'s_level_above_its_valence_band_eV": 5.36, "as_percent_of_its_gap": 48, "steps": [{"from_charge": 4, "to_charge": 3, "G₀W₀'s_level_with_the_atoms_held_eV": 8.82, "r²SCAN's_relaxation_energy_eV": 2.74, "change_in_a_larger_supercell_eV": -0.12}, {"from_charge": 2, "to_charge": 3, "G₀W₀'s_level_with_the_atoms_held_eV": 2.1, "r²SCAN's_relaxation_energy_eV": 2.66, "change_in_a_larger_supercell_eV": -0.01}]}, "(+2/0)": {"r²SCAN's_level_as_percent_of_HSE06's_gap": 65, "G₀W₀'s_level_above_its_valence_band_eV": 7.06, "as_percent_of_its_gap": 63, "steps": [{"from_charge": 2, "to_charge": 1, "G₀W₀'s_level_with_the_atoms_held_eV": 9.06, "r²SCAN's_relaxation_energy_eV": 1.7, "change_in_a_larger_supercell_eV": -0.03}, {"from_charge": 0, "to_charge": 1, "G₀W₀'s_level_with_the_atoms_held_eV": 4.75, "r²SCAN's_relaxation_energy_eV": 2.08, "change_in_a_larger_supercell_eV": -0.02}]}, "(0/−1)": {"r²SCAN's_level_as_percent_of_HSE06's_gap": 69, "G₀W₀'s_level_above_its_valence_band_eV": 7.53, "as_percent_of_its_gap": 67, "steps": [{"from_charge": 0, "to_charge": -1, "G₀W₀'s_level_with_the_atoms_held_eV": 8.76, "r²SCAN's_relaxation_energy_eV": 1.2, "change_in_a_larger_supercell_eV": -0.03}]}, "(−1/−2)": {"r²SCAN's_level_as_percent_of_HSE06's_gap": 77, "G₀W₀'s_level_above_its_valence_band_eV": 8.13, "as_percent_of_its_gap": 72, "steps": [{"from_charge": -2, "to_charge": -1, "G₀W₀'s_level_with_the_atoms_held_eV": 6.5, "r²SCAN's_relaxation_energy_eV": 1.72, "change_in_a_larger_supercell_eV": -0.09}]}, "(−2/−4)": {"r²SCAN's_level_as_percent_of_HSE06's_gap": 77, "G₀W₀'s_level_above_its_valence_band_eV": 8.32, "as_percent_of_its_gap": 74, "steps": [{"from_charge": -2, "to_charge": -3, "G₀W₀'s_level_with_the_atoms_held_eV": 12.14, "r²SCAN's_relaxation_energy_eV": 3.0, "doubt": "Relaxed from its copy nearest the initial structure, the final state lies 0.07 eV lower in this supercell, so the relaxation energy is unsure by at least that difference.", "change_in_a_larger_supercell_eV": -0.52}, {"from_charge": -4, "to_charge": -3, "G₀W₀'s_level_with_the_atoms_held_eV": 7.52, "r²SCAN's_relaxation_energy_eV": 1.02, "change_in_a_larger_supercell_eV": -0.53}]}}}}, "HSE06": {"method": {"name": "HSE06 supercell at one k-point, with the atoms relaxed from where r²SCAN left them after a search in PBEsol, and from the structures that were supplied afterwards, and corrected for its size, with r²SCAN's changes of energy in a larger supercell of 224 atoms", "program": "Our DFT code, after the semilocal runs in VASP 6.6.1, with our own scripts for the search, the relaxations and the size correction", "known_error": "As it's run here, against 9 measured levels of interstitials (all in Si or Ge), this method was 0.13 eV off on average, or 12% of the gap (28% at worst), where guessing mid-gap is 26% off. Any that it didn't find in the gap (2) count as at its edge. That missed our pass mark, since it lacked over a fifth of the levels. It gave no value for 1 more. The tests of the method as it's run here weren't blind: the calculation, and our rules for which values count, were refined after results on those cases had been seen, though nothing was fitted to them."}, "values": {"host_band_gap_eV": 9.56, "stable_charges": [4, 2, 0, -1, -2, -4], "transition_levels": [{"charges": "+4/+2", "above_valence_band_eV": 4.46, "below_conduction_band_eV": 5.1}, {"charges": "+2/0", "above_valence_band_eV": 6.11, "below_conduction_band_eV": 3.45}, {"charges": "0/-1", "above_valence_band_eV": 6.57, "below_conduction_band_eV": 2.99}, {"charges": "-1/-2", "above_valence_band_eV": 7.14, "below_conduction_band_eV": 2.42}, {"charges": "-2/-4", "above_valence_band_eV": 7.24, "below_conduction_band_eV": 2.33}]}}, "DD-RSH-CAM": {"method": {"name": "DD-RSH-CAM supercell at one k-point, with the atoms relaxed from where r²SCAN left them after a search in PBEsol, and from the structures that were supplied afterwards, and corrected for its size, with r²SCAN's changes of energy in a larger supercell of 224 atoms", "program": "Our DFT code, after the semilocal runs in VASP 6.6.1, with our own scripts for the search, the relaxations and the size correction", "known_error": "As it's run here, against 9 measured levels of interstitials (all in Si or Ge), this method was 0.23 eV off on average, or 20% of the gap (54% at worst), and mostly too high, where guessing mid-gap is 26% off. Any that it didn't find in the gap (2) count as at its edge. That missed our pass mark, since it lacked over a fifth of the levels. It gave no value for 1 more. The tests of the method as it's run here weren't blind: the calculation, and our rules for which values count, were refined after results on those cases had been seen, though nothing was fitted to them."}, "values": {"host_band_gap_eV": 11.66, "stable_charges": [4, 2, 0, -1, -4], "further_charges_may_be_stable": true, "transition_levels": [{"charges": "+4/+2", "above_valence_band_eV": 5.97, "below_conduction_band_eV": 5.69}, {"charges": "+2/0", "above_valence_band_eV": 7.62, "below_conduction_band_eV": 4.04}, {"charges": "0/-1", "above_valence_band_eV": 7.98, "below_conduction_band_eV": 3.68}, {"charges": "-1/-4", "above_valence_band_eV": 8.59, "below_conduction_band_eV": 3.08}]}}}, "agreement": "The functionals r²SCAN, HSE06 and DD-RSH-CAM agree that this defect can turn positive (a donor level) or negative (an acceptor level), but not on its charges: in r²SCAN and HSE06 it is stable at a charge of +4, +2, 0, −1, −2 and −4; in DD-RSH-CAM at +4, +2, 0, −1 and −4. A level counts here however deep it is, and needn't dope the crystal. Further charges may be stable in DD-RSH-CAM. Of the levels that can be compared, (+4/+2) differs most: r²SCAN, HSE06 and DD-RSH-CAM put it 48%, 47% and 51% of the way up their gaps, and differ by 4% of the gap. These results aren't independent: they share the structures that were supplied, the hybrids otherwise start from r²SCAN's structures and spins, or from each other's, and try no other charge, and r²SCAN takes HSE06's band edges.", "formation_energy_from_the_elements_in_mid_gap": {"about": "The guest comes from its element at 0 K, and any atom that it replaces returns to its own, so no compound limits their chemical potentials. The Fermi level is in the middle of HSE06's gap, and each method has its own lowest charge there. The elements have r²SCAN's structures and magnetic orders in each method, but for weak moments and moves worth under 0.05 eV, and any change that r²SCAN found in a larger supercell is added in each. Unless it's noted otherwise, the r²SCAN and rev-vdW-DF2 values are VASP's, shifted by our DFT code's difference from it on single points in r²SCAN. The HSE06 value comes from the same code and supercells as its levels, with no dispersion forces. The rev-vdW-DF2 value comes from single points in VASP on r²SCAN's structures and spins, at each charge within 0.5 eV of the lowest in r²SCAN. HSE06's and rev-vdW-DF2's formation energies haven't been checked against measurements.", "r²SCAN": {"program": "VASP, shifted towards our DFT code", "charge": 2, "energy_eV": 10.26}, "HSE06": {"program": "our DFT code", "charge": 2, "energy_eV": 10.15, "by_charge_with_fermi_level_at_valence_band_top_eV": {"+4": -8.34, "+2": 0.58, "0": 12.8, "−1": 19.38, "−2": 26.52, "−4": 40.99}}, "rev-vdW-DF2": {"program": "VASP, shifted towards our DFT code", "charge": 2, "energy_eV": 10.28}, "agreement": {"on_the_sign": "they agree", "spread_eV": 0.13, "spread_as_percent_of_the_mean_size": 1}}, "explaining_quantities": {"about": "These are for the first supercell, and the charges that came out stable, except those whose energy is only an estimate. Each functional relaxes from the last one's structure, and stops once it's predicted to gain under 8 meV more (16 in r²SCAN, after its first step), so distances may be a few hundredths of an Å off its own minimum, or still the last one's. One k-point can split bonds that should be equal, by as much as 6% for a soft centre in a narrow gap, and so a splitting of that size doesn't show a real distortion. A guest's move off its site may be false too. Orbitals are Kohn–Sham ones at the supercell's one k-point, which misses the band edges, and count from that functional's own valence-band top with no correction for the cell's charge, so they aren't transition levels. The nearest atoms needn't all be bonded.", "host_band_edges_on_r²SCAN's_structure_with_the_mean_potentials_aligned": {"r²SCAN": {"valence_band_top_eV": 0.0, "conduction_band_bottom_eV": 8.57}, "HSE06": {"valence_band_top_eV": -0.89, "conduction_band_bottom_eV": 8.67}}, "host_static_permittivity_in_r²SCAN_principal_values": [6.7, 6.7, 7.5], "r²SCAN": {"moments_and_shares": "within VASP's atomic spheres", "by_charge": {"+4": {"nearest_atoms_Å": {"O": [1.63, 1.63, 1.63, 1.64]}, "largest_move_of_a_host_atom_Å": 3.13, "the_cell's_moment_μB": 0, "highest_filled_orbital": {"eV": -0.32, "percent_on_the_guest": 0}, "lowest_empty_orbital": {"eV": 8.21, "percent_on_the_guest": 13}}, "+2": {"nearest_atoms_Å": {"O": [1.69, 1.69, 1.69], "Be": [1.96]}, "largest_move_of_a_host_atom_Å": 1.89, "the_cell's_moment_μB": 0, "highest_filled_orbital": {"eV": 2.91, "percent_on_the_guest": 23}, "lowest_empty_orbital": {"eV": 7.4, "percent_on_the_guest": 29}}, "0": {"nearest_atoms_Å": {"O": [1.61], "Be": [1.94, 1.94, 2.34]}, "largest_move_of_a_host_atom_Å": 1.13, "the_cell's_moment_μB": 0, "highest_filled_orbital": {"eV": 4.36, "percent_on_the_guest": 35}, "lowest_empty_orbital": {"eV": 5.99, "percent_on_the_guest": 49}}, "-1": {"nearest_atoms_Å": {"O": [1.66], "Be": [1.92, 1.93, 2.27]}, "largest_move_of_a_host_atom_Å": 1.2, "the_cell's_moment_μB": 1, "moment_on_the_guest_μB": 0.26, "highest_filled_orbital": {"eV": 5.24, "percent_on_the_guest": 45}, "lowest_empty_orbital": {"eV": 6.9, "percent_on_the_guest": 42}}, "-2": {"nearest_atoms_Å": {"O": [1.68], "Be": [1.96, 1.97, 1.98]}, "largest_move_of_a_host_atom_Å": 1.65, "the_cell's_moment_μB": 0, "highest_filled_orbital": {"eV": 4.84, "percent_on_the_guest": 35}, "lowest_empty_orbital": {"eV": 8.33, "percent_on_the_guest": 16}}, "-4": {"nearest_atoms_Å": {"Be": [1.98, 1.99, 1.99, 2.0, 2.05]}, "largest_move_of_a_host_atom_Å": 3.21, "the_cell's_moment_μB": 0, "highest_filled_orbital": {"eV": 4.7, "percent_on_the_guest": 36}, "lowest_empty_orbital": {"eV": 9.31, "percent_on_the_guest": 0}}}}, "HSE06": {"moments_and_shares": "Hirshfeld's and Voronoi's, in our DFT code", "by_charge": {"+4": {"nearest_atoms_Å": {"O": [1.62, 1.63, 1.63, 1.64]}, "largest_move_of_a_host_atom_Å": 3.13, "the_cell's_moment_μB": 0, "highest_filled_orbital": {"eV": -0.32, "percent_on_the_guest": 0}, "lowest_empty_orbital": {"eV": 9.27, "percent_on_the_guest": 12}}, "+2": {"nearest_atoms_Å": {"O": [1.69, 1.69, 1.69], "Be": [1.98]}, "largest_move_of_a_host_atom_Å": 1.9, "the_cell's_moment_μB": 0, "highest_filled_orbital": {"eV": 3.1, "percent_on_the_guest": 25}, "lowest_empty_orbital": {"eV": 8.46, "percent_on_the_guest": 30}}, "0": {"nearest_atoms_Å": {"O": [1.61], "Be": [1.94, 1.94, 2.34]}, "largest_move_of_a_host_atom_Å": 1.12, "the_cell's_moment_μB": 0, "highest_filled_orbital": {"eV": 4.62, "percent_on_the_guest": 34}, "lowest_empty_orbital": {"eV": 7.12, "percent_on_the_guest": 44}}, "-1": {"nearest_atoms_Å": {"O": [1.67], "Be": [1.91, 1.94, 2.28]}, "largest_move_of_a_host_atom_Å": 1.18, "the_cell's_moment_μB": 1, "moment_on_the_guest_μB": 0.42, "highest_filled_orbital": {"eV": 5.71, "percent_on_the_guest": 43}, "lowest_empty_orbital": {"eV": 7.88, "percent_on_the_guest": 38}}, "-2": {"nearest_atoms_Å": {"O": [1.68], "Be": [1.96, 1.97, 1.98]}, "largest_move_of_a_host_atom_Å": 1.65, "the_cell's_moment_μB": 0, "highest_filled_orbital": {"eV": 5.16, "percent_on_the_guest": 35}, "lowest_empty_orbital": {"eV": 9.46, "percent_on_the_guest": 22}}, "-4": {"nearest_atoms_Å": {"Be": [1.99, 1.99, 1.99, 2.0, 2.06]}, "largest_move_of_a_host_atom_Å": 3.21, "the_cell's_moment_μB": 0, "highest_filled_orbital": {"eV": 5.01, "percent_on_the_guest": 35}, "lowest_empty_orbital": {"eV": 10.28, "percent_on_the_guest": 1}}}}, "DD-RSH-CAM": {"moments_and_shares": "Hirshfeld's and Voronoi's, in our DFT code", "by_charge": {"+4": {"nearest_atoms_Å": {"O": [1.62, 1.62, 1.62, 1.63]}, "largest_move_of_a_host_atom_Å": 3.11, "the_cell's_moment_μB": 0, "highest_filled_orbital": {"eV": -0.36, "percent_on_the_guest": 0}, "lowest_empty_orbital": {"eV": 11.56, "percent_on_the_guest": 9}}, "+2": {"nearest_atoms_Å": {"O": [1.68, 1.68, 1.68], "Be": [1.99]}, "largest_move_of_a_host_atom_Å": 1.89, "the_cell's_moment_μB": 0, "highest_filled_orbital": {"eV": 3.6, "percent_on_the_guest": 27}, "lowest_empty_orbital": {"eV": 10.81, "percent_on_the_guest": 28}}, "0": {"nearest_atoms_Å": {"O": [1.59], "Be": [1.94, 1.95, 2.33]}, "largest_move_of_a_host_atom_Å": 1.12, "the_cell's_moment_μB": 0, "highest_filled_orbital": {"eV": 5.15, "percent_on_the_guest": 35}, "lowest_empty_orbital": {"eV": 9.32, "percent_on_the_guest": 44}}, "-1": {"nearest_atoms_Å": {"O": [1.65], "Be": [1.93, 1.93, 2.29]}, "largest_move_of_a_host_atom_Å": 1.18, "the_cell's_moment_μB": 1, "moment_on_the_guest_μB": 0.42, "highest_filled_orbital": {"eV": 6.3, "percent_on_the_guest": 44}, "lowest_empty_orbital": {"eV": 10.09, "percent_on_the_guest": 38}}, "-4": {"nearest_atoms_Å": {"Be": [1.99, 2.0, 2.0, 2.0, 2.06]}, "largest_move_of_a_host_atom_Å": 3.2, "the_cell's_moment_μB": 0, "highest_filled_orbital": {"eV": 5.65, "percent_on_the_guest": 36}, "lowest_empty_orbital": {"eV": 12.46, "percent_on_the_guest": 1}}}}}, "structure": {"host": {"relaxed_in": "r²SCAN", "relaxed_by": "our DFT code", "cell": {"a": 2.691, "c": 4.371}, "sites": [["Be", "2b", "1/3", "2/3", 0], ["O", "2b", "1/3", "2/3", 0.3777]], "starting_structure": "a measured one from the Crystallography Open Database"}, "defect_in_r²SCAN": {"supercell_vectors_Å": [[6.727, 6.991, 0.0], [-2.691, 9.321, 0.0], [4.036, 2.33, 8.741]], "the_16_nearest_atoms_from_the_guest_by_charge_Å": {"+4": [["O", -1.34, -0.77, -0.53], ["O", 1.37, -0.79, -0.39], ["O", 0.0, 1.54, -0.52], ["O", 0.0, 0.01, 1.64], ["O", -0.06, 0.04, -2.75], ["Be", -1.38, -2.41, 0.06], ["Be", -1.39, -0.78, -2.28], ["Be", -0.01, 1.6, -2.27], ["Be", -1.42, -0.81, 2.25], ["Be", -2.78, 0.04, 0.05], ["Be", -1.42, 2.4, 0.04], ["Be", -0.01, 1.64, 2.25], ["Be", 1.4, 2.42, 0.05], ["Be", 2.79, 0.13, 0.16], ["Be", 1.29, -2.48, 0.16], ["Be", 1.4, -0.81, 2.28]], "+2": [["O", -1.53, -0.53, -0.49], ["O", 1.52, -0.53, -0.51], ["O", 0.0, 1.68, -0.24], ["Be", -0.01, -1.1, 1.62], ["O", 0.0, 0.23, -2.43], ["O", -0.01, 0.22, 2.45], ["Be", 1.36, -2.12, 0.21], ["Be", -1.38, -2.12, 0.2], ["Be", -1.44, -0.55, -2.1], ["Be", 1.44, -0.56, -2.12], ["Be", -0.01, 1.81, -1.98], ["Be", 2.78, 0.27, 0.27], ["Be", -2.79, 0.27, 0.27], ["O", 0.0, -2.88, -0.28], ["Be", -1.39, 2.56, 0.32], ["Be", 1.39, 2.57, 0.33]], "0": [["O", -0.02, 1.05, 1.22], ["Be", -0.01, 0.51, -1.87], ["Be", -0.01, -1.67, 0.98], ["Be", 1.52, 1.39, 1.11], ["O", -0.01, -1.32, -1.96], ["Be", -1.56, 1.39, 1.11], ["O", 2.57, 0.35, 0.35], ["O", 1.42, -2.19, 0.33], ["O", -1.47, -2.16, 0.33], ["O", -2.63, 0.38, 0.35], ["O", 1.43, 1.22, -2.03], ["O", -1.46, 1.22, -2.01], ["Be", 1.33, -2.05, -1.33], ["Be", -1.38, -2.03, -1.34], ["O", -0.02, -1.27, 2.56], ["Be", -0.02, 0.42, 2.88]], "-1": [["O", -0.94, -0.52, 1.27], ["Be", -0.44, -0.26, -1.85], ["Be", 1.45, 0.84, 0.96], ["Be", -0.35, -1.97, 1.07], ["Be", -1.9, 0.69, 1.08], ["O", 1.17, 0.66, -1.96], ["O", 2.65, -0.15, 0.36], ["O", 1.23, 2.37, 0.36], ["O", -1.63, 2.18, 0.38], ["Be", 2.43, -0.15, -1.29], ["Be", 1.1, 2.18, -1.3], ["O", 1.06, -2.54, 0.38], ["O", -1.77, 0.67, -2.05], ["O", -0.32, -1.87, -2.05], ["O", 1.13, 0.65, 2.55], ["Be", -0.35, -0.2, 2.84]], "-2": [["O", -1.01, -0.56, -1.22], ["Be", 1.67, 0.98, 0.32], ["Be", 0.12, -1.86, 0.63], ["Be", -1.56, 1.03, 0.64], ["Be", 0.02, 0.02, -2.22], ["Be", -0.03, -0.01, 2.34], ["O", 1.45, 0.84, 2.01], ["O", -1.3, -2.44, 0.0], ["O", -2.79, 0.14, -0.01], ["O", 0.08, -1.71, 2.25], ["O", -1.45, 0.94, 2.26], ["O", -1.36, 2.5, -0.15], ["O", 1.47, -2.45, -0.14], ["O", 2.9, 0.05, -0.16], ["O", 1.53, 2.5, -0.17], ["O", 1.46, 0.84, -2.42]], "-4": [["Be", 1.68, -0.95, 0.45], ["Be", -1.75, -0.8, 0.5], ["Be", -0.16, 1.92, 0.5], ["Be", -0.18, 0.09, -1.99], ["Be", -0.42, 0.24, 1.99], ["O", 1.3, -2.43, -0.21], ["O", 2.78, 0.09, -0.21], ["O", 1.25, 2.53, -0.11], ["O", 1.24, -0.71, -2.45], ["O", -1.63, -2.33, -0.13], ["O", -1.78, -0.72, 2.14], ["O", -0.23, 1.91, 2.14], ["Be", -0.16, -2.88, 0.39], ["Be", 2.48, 1.57, 0.4], ["O", -2.95, 0.13, -0.11], ["O", -1.59, -0.69, -2.4]]}}}, "notes": {"on all the methods": ["Charges from +4 to −4 were calculated, in a supercell of 104 atoms whose images lie 9.7 Å apart. There, at one mean-value k-point, away from Γ, VASP relaxed 161 defect structures with PBEsol, and then, with r²SCAN, the best at each charge that the defect held. A relaxation stops, often at its first step in the second functional, once it is predicted to gain under 4 meV more in the first or 8 meV in the second (16 after its first step), and that gain is counted. One that runs out of steps may have up to 50 meV left. The size correction (after Kumagai and Oba) uses a static permittivity of 6.7 to 7.5 by axis. Of the structures in PBEsol, 96 began from random places, at charges of +4, +2, +1, 0, −1, −2, −3 and −4, and two of these came to no usable end. Where PBEsol left other forms near the best there, the lowest few were relaxed in r²SCAN too. Last, ten in PBEsol began from the best structure of a nearby charge. That stage, with its finds carried to nearby charges, lowered the first supercell's own state by 1.08 eV at +3, 1.21 eV at +2, 0.61 eV at +1, 0.07 eV at 0, 0.14 eV at −1, 0.62 eV at −2, 2.09 eV at −3 and 4.02 eV at −4. Since the first supercell's size can decide between close structures, three more of them, at a charge of +4, were relaxed in r²SCAN in a larger one too. No clearly lower state came of that. After all that, three more structures were supplied, since other runs of ours suggested a lower state or a further stable charge. At +3 there was one that we had reached by relaxations, at this charge or others, from a starting structure with the guest in a host atom's place and that atom beside it. At +4 and −4 there were two that we had reached by relaxations, at this charge or others, from a structure that our searches by DFT had found for another guest in this crystal. Each was relaxed in r²SCAN in the first supercell and, if it was sound there, in the larger one, which decides. That lowered r²SCAN's own state by 1.49 eV at +4, 0.43 eV at +3 and 0.27 eV at −4. Each form that we had reached so was also tried in PBEsol at any nearby charge where it seemed promising, and only the best were supplied.", "But for what was supplied, only its likeliest places and some random ones were calculated, so a lower one may have been missed.", "A guest that takes a host atom's site, and leaves that atom between the others, can count as this defect too, but the search often misses such forms. The values aren't compared with those of the two as separate defects, which may cost less.", "At a charge of +4 and +2 it has in effect taken one Be's site in the first supercell, so the atom without a site is the host's.", "At a charge of −3 and −4 the larger supercell changed the energy by far more than is usual, so the two cells may have relaxed to different structures, and the energies and levels there are less sure.", "Only the nearest neighbours are listed, so longer bonds may be left out.", "Every value leaves out spin–orbit coupling, which in r²SCAN hardly changes the host's gap.", "The host was relaxed with its symmetry kept. On a coarser k-mesh that both codes took, VASP's gap with the supercell's PAW files differs from our DFT code's in HSE06 by +0.000 eV (+0.0%), and in DD-RSH-CAM by −0.006 eV (−0.1%).", "DD-RSH-CAM's share of exact exchange comes from the electronic permittivity in r²SCAN, and wasn't made self-consistent. Fitted to the screening in the random-phase approximation on r²SCAN's bands, its inverse range is 1.55 Å⁻¹.", "The search can still miss a lower structure. In 91 settled defects of a random sample, twelve further random starting structures at each charge that they held lowered the least energy at some Fermi level by over 0.1 eV in 11, in r²SCAN's first supercell. The median of those falls was 0.4 eV (17% of the gap), and the largest 1.9 eV. Counting unstable charges too, 27 of 424 states fell by over 0.1 eV. This record's values include no such further random structures.", "At a charge of 0 and −1, the stage with random starts replaced the search's earlier state, for a gain of under 0.5 eV. That earlier state didn't go on to any larger supercell or hybrid, where it could be the lower. ", "To scale any error here, 0.1 eV is 1% of this crystal's gap in HSE06. The tests and other runs of ours that the methods' notes cite mostly used earlier builds of the programs."], "on r²SCAN": ["Aligned by the mean electrostatic potential, HSE06's valence-band top lies 0.89 eV below r²SCAN's, and its conduction-band bottom 0.10 eV above r²SCAN's, whose gap is 8.57 eV with the supercell's settings. Unless it is said below, a deep level stays put while those edges move, so its depth changes by that edge's shift.", "With r²SCAN, VASP also relaxed the states that are stable or nearly so in a larger supercell, of 224 atoms whose images lie 12.5 Å apart, and corrected them likewise. That changed their energies by −0.04 eV at +4, −0.16 eV at +3, −0.17 eV at +2, −0.20 eV at +1, −0.22 eV at 0, −0.25 eV at −1, −0.34 eV at −2, −0.86 eV at −3 and −1.39 eV at −4. The results include those changes, while the structures and the relaxation that follows a capture are the first cell's. Any other charge takes the change of the nearest one that was repeated. Counting from the valence-band top, the first cell alone gave (+4/+2) at 4.66 eV; (+2/0) at 6.29 eV; (0/−1) at 6.65 eV; (−1/−2) at 7.42 eV; (−2/−4) at 7.92 eV. A still larger cell might move (−2/−4) and the formation energy by up to as much again, either way.", "The level (+4/+2) takes more than one electron at once (negative U), and there the charge +3 lies 0.41 eV higher. The level (+2/0) takes more than one electron at once (negative U), and there the charge +1 lies 0.15 eV higher. The level (−2/−4) takes more than one electron at once (negative U), and there the charge −3 lies 0.22 eV higher.", "At a charge of +2, it has 3 O at 1.69 Å and 1 Be at 1.96 Å, and one Be atom has moved 1.9 Å away from it. At a charge of +4, it has 4 O at 1.63 Å, and one Be atom has moved 3.1 Å away from it. At a charge of 0, it has 1 O at 1.61 Å and 2 Be at 1.94 Å, and one O atom has moved 1.1 Å away from it. At a charge of −1, with one unpaired electron and 44% of the atoms' spin on one Si, it has 1 O at 1.66 Å and 2 Be at 1.93 Å, and one O atom has moved 1.2 Å away from it. At a charge of −2, it has 1 O at 1.68 Å and 3 Be at 1.97 Å, and one O atom has moved 1.7 Å away from it.", "At a charge of +3 the defect can capture a hole from the valence-band top, which frees 5.01 eV. The atoms then move, by 6.9 amu^½ Å in mass-weighted distance, and give 4.00 eV to phonons, so the emission peaks at 1.01 eV. Of that relaxation, 0.89 eV is the correction for the cell's size, mostly for the ions' polarisation beyond it. The motion and its forces are only those within the cell. Any error in HSE06's gap passes into these energies. So this capture's relaxation may include a step from one well to another, which one pair of parabolas doesn't describe, and no phonon energy, Huang–Rhys factor, barrier or width is given. The two charges' structures weren't found in matching places and orientations, and copies that are alike in the crystal can differ in energy in this supercell at its one k-point. So the final state was relaxed again from its copy nearest the initial structure, and ended 0.07 eV higher. The forces lead towards that copy, so the relaxation and distance above are to it. This capture is at the level (+4/+3), 5.01 eV above the valence-band top and 4.56 eV below the conduction-band bottom. That isn't among the levels above, since the state at a charge of +3 misses being stable by 0.41 eV where it comes nearest. In that state, with one unpaired electron and 51% of the atoms' spin on one Be and one Si, it has 4 O at 1.69 Å, and one Be atom has moved 2.4 Å away from it. By these energies so much of what the capture frees goes to phonons that it would hardly give light, so its peak is only for information. The hole is taken from its band's edge, though by this method it first traps itself in this crystal, by 0.62 eV, which would lower the zero-phonon line by as much. In our tests of an earlier version of this method in GaN, emission peaks were 0.15 to 0.9 eV too low, or 4 to 26% of its gap.", "With the Fermi level less than 2.12 eV above the valence-band top its energy is below zero, so it would form until it had pushed the Fermi level back.", "The size correction reaches 5.2 eV in the first supercell, so the energy at a charge of +4, +3, +2, −3 and −4 is less sure. Its structure at a charge of −4 isn't described here, and may differ by bonds that are broken or made. HSE06 often makes so wide a gap too narrow, by a few tenths of an eV or, in the widest, by over 2 eV, so levels may lie further from one edge or both than is given, and one just inside the true gap may be missed. The edges' error also passes into the formation energies of charged states, and of those with a shallow or localised carrier.", "The chemical potentials rest on energies at 0 K in r²SCAN, by our DFT code, of the elements, the host and any competing phases, each relaxed within its symmetry and searched for lower magnetic states in small cells. Those phases were picked from lists of known and predicted crystals by earlier calculations and learned potentials' estimates, so one may have been missed. Unmeasured cells that seem to be only the host with a little of the guest weren't counted.", "At a charge of −2 and −4 it has in effect taken one O's site in the first supercell, so the atom without a site is the host's."], "on HSE06": ["Our DFT code then relaxed the perfect cell and twelve of the defect's structures in HSE06, on the same lattice. The perfect cell's atoms hardly moved. The valence-band top and the gap of 9.56 eV are HSE06's by our DFT code for the crystal's own cell, whose atoms were relaxed likewise, but on a k-mesh and with its symmetry kept. That hardly changed the gap.", "At each structure's end our DFT code searched for a lower electronic state, with the net spin free. The atoms were held in that search, so it can miss a state that is lower only once they have moved. For the states that count it found none more than 0.03 eV lower.", "Last, this hybrid relaxed the defect straight from each supplied structure. At +4, +3 and −4 that gave the state that counts, whose gain on relaxing is from there.", "With r²SCAN, VASP also relaxed the states that are stable or nearly so in a larger supercell, of 224 atoms whose images lie 12.5 Å apart, and corrected them likewise. That changed their energies by −0.04 eV at +4, −0.16 eV at +3, −0.17 eV at +2, −0.20 eV at +1, −0.22 eV at 0, −0.25 eV at −1, −0.34 eV at −2, −0.86 eV at −3 and −1.39 eV at −4. HSE06 wasn't run in that cell, and its energies at those charges are given the same changes. A still larger cell might move a level by up to as much again, either way. Any other charge takes the change of the nearest one that was repeated.", "As the Fermi level rises through the gap, the defect's charge goes from +4 to +2, then 0, then −1, then −2, then −4. (+4/+2) lies 4.46 eV above the valence-band top and 5.10 eV below the conduction-band bottom. It takes more than one electron at once (negative U), and there the charge +3 lies 0.54 eV higher. (+2/0) lies 6.11 eV above the valence-band top and 3.45 eV below the conduction-band bottom. It takes more than one electron at once (negative U), and there the charge +1 lies 0.22 eV higher. (0/−1) lies 6.57 eV above the valence-band top and 2.99 eV below the conduction-band bottom. (−1/−2) lies 7.14 eV above the valence-band top and 2.42 eV below the conduction-band bottom. (−2/−4) lies 7.24 eV above the valence-band top and 2.33 eV below the conduction-band bottom. It takes more than one electron at once (negative U), and there the charge −3 lies 0.25 eV higher.", "Counting from the valence-band top, the study from r²SCAN's energies, in the same gap, has (+4/+2) at 4.60 eV; (+2/0) at 6.27 eV; (0/−1) at 6.62 eV; (−1/−2) at 7.33 eV; (−2/−4) at 7.39 eV.", "At a charge of +2, it has 3 O at 1.69 Å and 1 Be at 1.98 Å, and one Be atom has moved 1.9 Å away from it. At a charge of +4, it has 4 O at 1.63 Å, and one Be atom has moved 3.1 Å away from it. At a charge of 0, it has 1 O at 1.61 Å and 2 Be at 1.94 Å, and one O atom has moved 1.1 Å away from it. At a charge of −1, with one unpaired electron and 42% of the atoms' spin on one Si, it has 1 O at 1.67 Å and 2 Be at 1.91 to 1.94 Å, and one O atom has moved 1.2 Å away from it. At a charge of −2, it has 1 O at 1.68 Å and 3 Be at 1.97 Å, and one O atom has moved 1.6 Å away from it.", "The defect's own relaxation in HSE06 gained 0.01 eV at +4, 0.01 eV at +3, 0.01 eV at +2, 0.01 eV at +1, 0.01 eV at 0, 0.01 eV at −1, 0.01 eV at −2, 0.02 eV at −3 and 0.01 eV at −4.", "The following capture's numbers are only for information, and aren't settled, since one of its two states isn't counted as stable. At a charge of 0 the defect can capture a hole from the valence-band top, which frees 5.89 eV. The atoms then rearrange, by 11.2 amu^½ Å in mass-weighted distance, and give 2.08 eV to phonons, so the emission peaks at 3.81 eV. Of that relaxation, 0.43 eV is the correction for the cell's size, mostly for the ions' polarisation beyond it. The motion and its forces are only those within the cell. An atom moves by 1.5 Å or more, even to the nearest copy of the final structure. Any error in HSE06's gap passes into these energies. So this capture's relaxation probably includes a step from one well to another, which one pair of parabolas doesn't describe, and no phonon energy, Huang–Rhys factor, barrier or width is given. This capture is at the level (+1/0), 5.89 eV above the valence-band top and 3.68 eV below the conduction-band bottom. That isn't among the levels above, since the state at a charge of +1 misses being stable by 0.22 eV where it comes nearest. In that state, with one unpaired electron and 33% of the atoms' spin on one Si, it has 3 O at 1.74 to 1.78 Å and 1 Be at 2.00 Å, and one Be atom has moved 2.0 Å away from it.", "HSE06 often makes so wide a gap too narrow, by a few tenths of an eV or, in the widest, by over 2 eV, so levels may lie further from one edge or both than is given, and one just inside the true gap may be missed.", "At a charge of −2 and −4 it has in effect taken one O's site in the first supercell, so the atom without a site is the host's."], "on DD-RSH-CAM": ["Our DFT code then relaxed the perfect cell and twelve of the defect's structures in DD-RSH-CAM, on the same lattice. The perfect cell's atoms hardly moved. The valence-band top and the gap of 11.66 eV are DD-RSH-CAM's by our DFT code for the crystal's own cell, whose atoms were relaxed likewise, but on a k-mesh and with its symmetry kept. That narrowed the gap by 0.01 eV. DD-RSH-CAM's share of exact exchange falls from 100% at short range to 34% at long range, which is the inverse of the crystal's electronic permittivity, and is half way between at 0.3 Å.", "At each structure's end our DFT code searched for a lower electronic state, with the net spin free. The atoms were held in that search, so it can miss a state that is lower only once they have moved. For the states that count it found none more than 0.03 eV lower.", "Last, this hybrid relaxed the defect straight from each supplied structure. At +4, +3 and −4 that gave the state that counts, whose gain on relaxing is from there.", "With r²SCAN, VASP also relaxed the states that are stable or nearly so in a larger supercell, of 224 atoms whose images lie 12.5 Å apart, and corrected them likewise. That changed their energies by −0.04 eV at +4, −0.16 eV at +3, −0.17 eV at +2, −0.20 eV at +1, −0.22 eV at 0, −0.25 eV at −1, −0.34 eV at −2, −0.86 eV at −3 and −1.39 eV at −4. DD-RSH-CAM wasn't run in that cell, and its energies at those charges are given the same changes. A still larger cell might move a level by up to as much again, either way. Any other charge takes the change of the nearest one that was repeated.", "As the Fermi level rises through the gap, the defect's charge goes from +4 to +2, then 0, then −1, then −4. (+4/+2) lies 5.97 eV above the valence-band top and 5.69 eV below the conduction-band bottom. It takes more than one electron at once (negative U), and there the charge +3 lies 0.52 eV higher. (+2/0) lies 7.62 eV above the valence-band top and 4.04 eV below the conduction-band bottom. It takes more than one electron at once (negative U), and there the charge +1 lies 0.27 eV higher. (0/−1) lies 7.98 eV above the valence-band top and 3.68 eV below the conduction-band bottom. (−1/−4) lies 8.59 eV above the valence-band top and 3.08 eV below the conduction-band bottom. It takes more than one electron at once (negative U), and there the charge −2 lies 0.00 eV higher and −3 lies 0.12 eV higher.", "Counting from the valence-band top, the study from r²SCAN's energies, in HSE06's gap of 9.6 eV, has (+4/+2) at 4.60 eV; (+2/0) at 6.27 eV; (0/−1) at 6.62 eV; (−1/−2) at 7.33 eV; (−2/−4) at 7.39 eV. That puts (+4/+2) 4.97 eV, (+2/0) 3.30 eV, (0/−1) 2.94 eV, (−1/−2) 2.23 eV and (−2/−4) 2.17 eV below HSE06's conduction-band bottom.", "At a charge of +2, it has 3 O at 1.68 Å and 1 Be at 1.99 Å, and one Be atom has moved 1.9 Å away from it. At a charge of +4, it has 4 O at 1.62 Å, and one Be atom has moved 3.1 Å away from it. At a charge of 0, it has 1 O at 1.59 Å and 1 Be at 1.94 Å, and one O atom has moved 1.1 Å away from it. At a charge of −1, with one unpaired electron and 42% of the atoms' spin on one Si, it has 1 O at 1.65 Å and 2 Be at 1.93 Å, and one O atom has moved 1.2 Å away from it. At a charge of −4, it has 5 Be at 1.99 to 2.06 Å, and one O atom has moved 3.2 Å away from it.", "At a charge of −2 it can rearrange, but the best such structure that was found misses being stable by 0.00 eV where it comes nearest: it has 1 O at 1.67 Å and 3 Be at 1.98 Å, and one O atom has moved 1.7 Å away from it.", "The defect's own relaxation in DD-RSH-CAM gained 0.03 eV at +4, 0.03 eV at +3, 0.04 eV at +2, 0.03 eV at +1, 0.02 eV at 0, 0.02 eV at −1, 0.03 eV at −2, 0.08 eV at −3 and 0.08 eV at −4.", "The following capture's numbers are only for information, and aren't settled, since one of its two states isn't counted as stable. At a charge of 0 the defect can capture a hole from the valence-band top, which frees 7.36 eV. The atoms then rearrange, by 11.3 amu^½ Å in mass-weighted distance, and give 2.23 eV to phonons, so the emission peaks at 5.13 eV. Of that relaxation, 0.44 eV is the correction for the cell's size, mostly for the ions' polarisation beyond it. The motion and its forces are only those within the cell. An atom moves by 1.5 Å or more, even to the nearest copy of the final structure. Any error in DD-RSH-CAM's gap passes into these energies. So this capture's relaxation probably includes a step from one well to another, which one pair of parabolas doesn't describe, and no phonon energy, Huang–Rhys factor, barrier or width is given. This capture is at the level (+1/0), 7.36 eV above the valence-band top and 4.31 eV below the conduction-band bottom. That isn't among the levels above, since the state at a charge of +1 misses being stable by 0.27 eV where it comes nearest. In that state, with one unpaired electron and 33% of the atoms' spin on one Si, it has 3 O at 1.73 to 1.77 Å and 1 Be at 2.02 Å, and one Be atom has moved 2.0 Å away from it.", "In our tests on oxides of Zn, Cd or main-group metals, DD-RSH-CAM's gap was usually wider than the measured one, in nine of them by 0.7 eV on average. So this gap may be too wide, and levels may lie nearer one edge or both than is given.", "At a charge of −4 it has in effect taken one O's site in the first supercell, so the atom without a site is the host's."]}, "run_times": ["HSE06 single point, with a search for lower states, in our DFT code (104 atoms): 123 s on 8 vCPUs (AMD EPYC).", "HSE06 relaxation, with a search for lower states, in our DFT code, 10 runs (104 to 105 atoms): 61 to 1,575 s each on 8 vCPUs (AMD EPYC, Intel Xeon).", "HSE06 band edges of the host in our DFT code, 2 runs (4 atoms): 5 to 6 s each on 16 vCPUs (AMD EPYC).", "HSE06 relaxation of the host's own cell in our DFT code (4 atoms): 7 s on 8 vCPUs (AMD EPYC).", "DD-RSH-CAM single point, with a search for lower states, in our DFT code (104 atoms): 230 s on 8 vCPUs (AMD EPYC).", "DD-RSH-CAM relaxation, with a search for lower states, in our DFT code, 10 runs (104 to 105 atoms): 119 to 2,939 s each on 8 vCPUs (AMD EPYC, Intel Xeon).", "DD-RSH-CAM band edges of the host in our DFT code (4 atoms): 6 s on 16 vCPUs (AMD EPYC).", "DD-RSH-CAM relaxation of the host's own cell in our DFT code (4 atoms): 14 s on 8 vCPUs (AMD EPYC).", "DD-RSH-CAM band edges of the host in our DFT code (4 atoms): 28 s on 8 vCPUs (Intel Xeon).", "HSE06 relaxation, with a search for lower states, in our DFT code, 4 runs (105 atoms): 16 to 22 s each on one H100.", "HSE06 single point, with a search for lower states, in our DFT code (105 atoms): 12 s on one H100.", "DD-RSH-CAM relaxation, with a search for lower states, in our DFT code, 4 runs (105 atoms): 19 to 40 s each on one H100.", "DD-RSH-CAM single point, with a search for lower states, in our DFT code (105 atoms): 20 s on one H100.", "HSE06 single point of a reference in our DFT code (2 atoms): 11 s on 8 vCPUs (AMD EPYC).", "r²SCAN single point, with a search for lower states, in our DFT code, 7 runs (104 to 105 atoms): 34 to 90 s each on 8 vCPUs (AMD EPYC, AMD EPYC 9755, Intel Xeon).", "r²SCAN single point of a reference in our DFT code (2 atoms): 3 s on 8 vCPUs (AMD EPYC).", "G₀W₀ of the host in our DFT code (4 atoms): 12 s on 16 vCPUs (Intel Xeon).", "G₀W₀ of a doped supercell in our DFT code, 5 runs (105 atoms): 28 to 308 s each on 16 vCPUs (AMD EPYC, AMD EPYC 9755, Intel Xeon)."]}